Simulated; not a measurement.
{"formula": "BeZnSn2As4", "space_group": "I-42m", "property": "relaxed structure and formation energy", "method": {"name": "r²SCAN", "program": "dft", "known_error": "On compounds other than oxides and halides in our tests, it missed measured formation enthalpies by 0.06 eV per atom and volumes by 1.6% on average. Its competing phases and elements may have used one too. Put on one zero, their energies agreed within 0.13 meV per atom in nine of ten, but about one magnetic run in fifty ended in another state."}, "notes": ["A learned potential took the relaxation's first steps, and DFT finished it. No distortion of lower symmetry was looked for, except any that an order of spins or orbitals brings, so the crystal may be unstable against one.", "The values with spin–orbit coupling rest on a further run, with no atom moved. All the others leave it out.", "The hull is built from a list of measured and predicted phases of these elements, in the same method. Most of those were relaxed by a learned potential and then loosely by DFT, which in a few left the potential's cell as it was.", "Our list of phases has no other structure of this formula, so none was compared.", "With spin–orbit coupling a gap in r²SCAN is usually too narrow, so it needn't be nearer the real one than the gap without."], "caution": "Some of these results are doubtful; see the notes after them.", "values": {"formation_energy_eV_per_atom": -0.253, "energy_above_hull_meV_per_atom": 4, "cohesive_energy_eV_per_atom": 3.16, "band_gap_eV": 0.48, "gap_is_direct": false, "least_direct_gap_eV": 0.6, "density_g_per_cm3": 5.35, "volume_Å3_per_atom": 23.73, "magnetic_order": "none", "formation_energy_with_spin_orbit_eV_per_atom": -0.252, "band_gap_with_spin_orbit_eV": 0.37, "least_direct_gap_with_spin_orbit_eV": 0.5, "dimensions_of_bonding": 3, "is_polar": false, "nearest_neighbours_Å": {"Be–As": 2.28, "Zn–As": 2.47, "Sn–As": 2.62}, "neighbours": {"Be": "4 As at 2.28 Å [BeAs₄ tetrahedron, angles 106 to 116°]", "Zn": "4 As at 2.47 Å [ZnAs₄ tetrahedron, angles 104 to 121°]", "Sn": "4 As at 2.62 Å [SnAs₄ tetrahedron, angles 103 to 113°]", "As": "1 Be at 2.28 Å, 1 Zn at 2.47 Å and 2 Sn at 2.62 Å"}, "lowest_mixture_of_other_formulas": [{"formula": "BeSnAs2", "space_group": "I-42d", "share_of_atoms": 0.5, "formation_energy_eV_per_atom": -0.252, "structure_is_from": "the Materials Project"}, {"formula": "ZnSnAs2", "space_group": "I-42d", "share_of_atoms": 0.5, "formation_energy_eV_per_atom": -0.261, "structure_is_from": "the Materials Project"}], "energy_above_that_mixture_meV_per_atom": 4}, "structure": {"cell": {"a": 5.781, "c": 11.359}, "sites": [["Be", "2a", 0, 0, 0], ["Zn", "2b", 0, 0, 0.5], ["Sn", "4d", 0, 0.5, 0.25], ["As", "8i", 0.2364, 0.2364, 0.1066]], "relaxed_in": "r²SCAN", "before_relaxation": {"source": "a calculated one from the Alexandria database", "space_group": "I-42m", "cell": {"a": 5.847, "c": 11.458}, "sites": [["Be", "2a", 0, 0, 0], ["Zn", "2b", 0, 0, 0.5], ["Sn", "4d", 0, 0.5, 0.25], ["As", "8i", 0.235, 0.235, 0.1056]]}}, "notes_on_the_results": {"notes": ["With a gap as narrow as this crystal's, r²SCAN can put the wrong valley lowest, as it does in Ge.", "Through its 4 As, Be shares corners with 4 Zn and 8 Sn. Through its 4 As, Zn shares corners with 4 Be and 8 Sn. Through its 4 As, Sn shares corners with 4 Be, 4 Zn and 4 Sn (Sn–As–Sn 103°).", "The formation energy is relative to hcp Be, hcp Zn, grey Sn and black As (not its usual form).", "No moments survive from a start with parallel spins.", "The band gap is indirect, from Γ to the zone-boundary point k = (0.5, 0.5, 0). The least direct gap lies at Γ. Here k is in the reciprocal axes of the conventional cell.", "In r²SCAN, a gap as narrow as this crystal's is often half the real one, or less."]}, "run_times": {"relaxation_and_ground_state": ["The learned potential PET-MAD, first guess at the structure, which DFT may not use (8 atoms): 9 s on 4 vCPUs (Intel Xeon).", "r²SCAN single point, 4 runs (8 atoms): from 5 s (75 k-points) to 11 s (256 k-points) on 4 vCPUs (AMD EPYC), summing to 34 s.", "r²SCAN relaxation (8 atoms, 5×5×5 k-mesh, 5 steps): 15 s on 4 vCPUs (AMD EPYC).", "r²SCAN single point with band energies, 2 runs (8 atoms, 147 k-points): 11 s (bands at 7 k-points) and 23 s (bands at 70 k-points) on 4 vCPUs (AMD EPYC).", "r²SCAN+SOC single point with band energies (8 atoms, 75 k-points, bands at 8 k-points): 26 s on 4 vCPUs (AMD EPYC).", "r²SCAN+SOC single point with band energies (8 atoms, 75 k-points, with a search for the band edges over many further k-points): 12 s on 16 vCPUs (AMD EPYC).", "Together these used 11 vCPU-minutes."]}}